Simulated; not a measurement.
{"series": "Guests put into the same voids of amorphous Pd₇₈Cu₆Si₁₆, in which only the guest changes", "guest": "Hg", "host": "amorphous Pd₇₈Cu₆Si₁₆", "what": "One extra Hg atom, put in turn into each cell's roomiest void and the roomiest that lies 4.5 Å or more from that, and the lowest way that was found out of the place in which it comes to rest. That can be the site of a host atom, which it has pushed away. These are single hops, often uphill or with neighbours moving too, and not a path across the film.", "method": "Plane-wave PAW DFT in our DFT code, in neutral cells at the host's own lattice, with a Gaussian smearing of 0.1 eV and no vibrational terms. r²SCAN relaxed the atoms to about 0.025 eV/Å, and ran climbing-image elastic bands to 0.06, at the one k-point (¼, ¼, ¼) and without the program's default test that a top has only one unstable direction. Its energies are single points with a search for lower electronic states, on a shifted 2×2×2 mesh, with a smooth cutoff centred on 510 eV, and are extrapolated to no smearing. PBEsol and RPBE have the same structures, scaled to the host's volume in that functional, with no relaxation or search of their own, so a very low barrier can come out negative. They start from r²SCAN's state, or for a foreign guest from V to Ni afresh, with a moment on it.", "search": "The learned potential PET-MAD-S 1.6 let the guest fall, up to six times, to any lower state that it found within 2 Å or behind a barrier under 0.3 eV. It then pulled it in up to 16 directions until it rested in a well 2 Å or more away, and relaxed up to six of those paths. r²SCAN ran up to four of the lowest. From r²SCAN's start, the learned potential PET-MAD then made bands to up to 32 points around the guest, and r²SCAN ran up to three of the lowest. Where r²SCAN met a lower start, both searches proposed again from there, for up to six rounds in all. r²SCAN's lowest band from the last start that moves the guest 1.8 Å or more is given, with any that ends in a well preferred.", "definitions": "The solution energy is the cell's with the guest, less the host's and that of an atom of the guest's element. Where the host relaxed to a lower state once the guest was taken out, that state is the reference (host_settled_by_eV). The barrier is the path's top over its start, and the top over the element is the sum of those two. Any settling of the glass along the path counts in its top and end. An element's reference is its crystal, relaxed in each functional: body-centred tetragonal Hg, which swells by over 30% in RPBE. A rate is (kT/h) exp(−barrier/kT), with that prefactor assumed, for a guest that is already at the start. It ignores the hop back, and so is no rate of diffusion. Neighbours lie within 0.45 Å of the sum of the two covalent radii. Charges and volumes are Bader's, and are null where the program warned of unstable basins at or beside the guest, and for Be, whose charges proved erratic. Moments are Hirshfeld's, and in a host that is otherwise no magnet a small one on the cell alone may be an artefact. atoms_near lists those within 3.6 Å of the guest, by their x, y and z from it in Å. band is at the one k-point, and gives each image's distance of the guest from its start in Å, and its energy in eV. Of the other bands, an unfinished one was usually stopped as too high, so its top is no saddle, and one to no well ends under 0.05 eV below its top. band's_warnings are the program's own codes. estimated_change_at_a_relaxed_volume_eV comes from the pressures and the bulk modulus, and isn't included in any value.", "lab_check": "This missed its check. In 16 scored cases in Pd–Cu–Si and Fe–Ni–B glasses, the main method's mean barrier was on average 58% from the measured activation energy of diffusion (as tabulated by Faupel et al., Rev. Mod. Phys., 2003), and too low in all, where our mark was 25%. So these single hops' barriers and rates shouldn't be taken for those of long-range diffusion. Changes between guests in one glass were off by a mean of 0.84 eV, or 95% of their measured size, and 29 of the 45 over 0.3 eV had the right sign. No solution energy was checked.", "known_errors": "Sites differ, so in nitrides and carbides a case's mean solution energy has a standard error of about 0.24 eV (34% of its typical size), and its mean barrier one of 0.23 eV (18%). In other hosts those are 0.16 eV (26%) and 0.18 eV (16%). A missed path leaves a barrier too high, and a missed site leaves a solution energy too high and usually its barrier too low. A settling of the glass that no run exposed counts as binding, and leaves a solution energy too low. The later rounds of the search lowered the first round's top by over 0.1 eV in 161 of 791 voids. In 5% of hops the motion across the top is chiefly the host's, so the barrier of the guest's own step may differ. In 15 cases, a search twice as hard from another seed moved 90 solution energies by a mean of 0.24 eV (31% of their mean size): 22 down and 14 up by over 0.1 eV, and at worst by 2.0. It moved 88 barriers by a mean of 0.29 eV (22% of their mean size): 22 down and 24 up by over 0.1 eV, and at worst by 2.5. It moved those 15 cases' mean barriers by a mean of 0.16 eV (12% of their mean size). Going from the one k-point to the mesh moved 1309 barriers of voids and vacancies by a mean of 0.05 eV (5% of their mean size), and a 3×3×3 mesh then moved 16 voids' barriers by a mean of 0.02 eV (1% of their mean size). VASP's r²SCAN, on the same structures, differed from 23 barriers by a mean of 0.005 eV (0.5% of their mean size). The test of a top's order left 13 voids' barriers unchanged, 12 of them in metallic glasses. Three more, in trial cells of nitrides, gave no comparison, as the repeat found a lower start. No larger cell was tried.", "the_host": {"cells": "3 periodic cells with no surface, chosen from four or five for a low energy and no strong Bragg peak, though so small a cell can be partly ordered or demixed. Learned potentials quenched them from the melt (NEP89, under 1 GPa, at about 2 and 30 K/ps). The learned PET-MAD-S 1.6 annealed each briefly and kept whichever of 480 or more local disturbances, swaps of unlike atoms among them, lowered it, and r²SCAN relaxed it to about zero stress. Such a glass can still settle further, and a deposited film can be more porous, less pure or crystalline.", "atoms_in_a_cell": {"Cu": 6, "Pd": 78, "Si": 16}, "in_r²SCAN_without_spin": {"density_g_cm3": 10.33, "one_cell's_rough_bulk_modulus_GPa": 170, "states_at_the_Fermi_level_per_eV_and_atom": 0.42, "mean_Bader_charges_e": {"Cu": 0.23, "Pd": -0.25, "Si": 1.13}}}, "over_the_voids": {"solution_energy_eV": {"count": 6, "mean": {"r²SCAN": 0.38, "PBEsol": 0.29, "RPBE": 0.76}, "r²SCAN's_range": [0.1, 0.62], "r²SCAN's_standard_error": 0.08, "methods'_agreement_beyond_0.05_eV": {"on_each_member's_sign": {"agree": 5, "disagree": 0, "too_close_to_tell": 1}, "on_each_pair's_order": {"agree": 10, "disagree": 1, "too_close_to_tell": 4}}}, "barrier_eV": {"count": 6, "mean": {"r²SCAN": 0.7, "PBEsol": 0.8}, "r²SCAN's_range": [0.45, 1.14], "r²SCAN's_standard_error": 0.11, "methods'_agreement_beyond_0.05_eV": {"on_each_member's_sign": {"agree": 6, "disagree": 0}, "on_each_pair's_order": {"agree": 12, "disagree": 2, "too_close_to_tell": 1}}}, "top_over_the_element_eV": {"count": 6, "mean": {"r²SCAN": 1.09, "PBEsol": 1.08, "RPBE": 1.42}, "r²SCAN's_range": [0.89, 1.24], "r²SCAN's_standard_error": 0.06, "methods'_agreement_beyond_0.05_eV": {"on_each_member's_sign": {"agree": 6, "disagree": 0}, "on_each_pair's_order": {"agree": 10, "disagree": 2, "too_close_to_tell": 3}}}}, "voids": [{"cell": 1, "solution_energy_eV": {"r²SCAN": 0.44, "PBEsol": 0.26, "RPBE": 0.81}, "barrier_eV": {"r²SCAN": 0.45, "PBEsol": 0.64, "RPBE": 0.44}, "top_over_the_element_eV": {"r²SCAN": 0.89, "PBEsol": 0.9, "RPBE": 1.25}, "end_over_start_eV": {"r²SCAN": -0.68, "RPBE": -0.61}, "log10_of_the_hop's_rate_per_s": {"100 °C": {"r²SCAN": 6.8, "PBEsol": 4.2, "RPBE": 6.9, "spread": 2.7}, "400 °C": {"r²SCAN": 9.8, "PBEsol": 8.3, "RPBE": 9.8, "spread": 1.5}}, "in_r²SCAN": {"start's_distance_from_the_void_Å": 1.5, "at_the_start": {"neighbours": {"Pd": {"count": 9, "shortest_Å": 2.69, "mean_Å": 2.85}, "Si": {"count": 1, "shortest_Å": 2.83, "mean_Å": 2.83}}, "charge_e": 0.11, "volume_Å³": 18.3, "moment_μB": 0.0}, "host_atoms_displaced_over_1_Å_at_the_start": {"Pd": 2}, "rise_in_the_cell's_pressure_on_insertion_GPa": 2.41, "estimated_change_at_a_relaxed_volume_eV": {"solution_energy": -0.15, "barrier": -0.11}, "at_the_top": {"neighbours": {"Pd": {"count": 8, "shortest_Å": 2.62, "mean_Å": 2.76}}, "charge_e": 0.11, "volume_Å³": 19.1, "moment_μB": 0.0, "atoms_near": "Pd -2.03 1.22 1.12; Pd 1.32 -2.25 0.56; Pd 0.10 -1.75 -2.05; Pd 2.53 -0.14 -0.95; Pd -2.26 -0.17 -1.52; Pd 0.44 2.70 0.06; Pd 1.72 1.20 1.91; Pd 0.34 -0.95 2.90; Pd -1.29 2.44 -1.94; Si -1.11 0.88 3.28; Pd -1.83 -2.26 2.12"}, "moving_most_across_the_top": "the guest", "at_the_end": {"neighbours": {"Cu": {"count": 1, "shortest_Å": 2.83, "mean_Å": 2.83}, "Pd": {"count": 10, "shortest_Å": 2.67, "mean_Å": 2.82}}, "charge_e": 0.1, "volume_Å³": 17.7, "moment_μB": 0.0}, "jump_Å": 2.43, "neighbours_left_behind": 4, "other_atoms_that_moved_over_1_Å": ["Cu 2.8", "Pd 2.6", "Pd 2.2", "Pd 2.0", "Pd 1.8"], "band": [[0.0, 0.0], [0.2, 0.03], [0.5, 0.13], [0.8, 0.27], [1.3, 0.36], [1.8, 0.29], [2.2, 0.1], [2.4, 0.03], [2.4, -0.02], [2.4, -0.23], [2.4, -0.5]], "other_bands'_tops_eV": ["0.49", "0.71", "0.71 (unfinished)", "1.05 (unfinished)", "1.58 (unfinished)"], "moved_with_spin": false, "rise_in_the_cell's_pressure_from_start_to_top_GPa": 0.76}}, {"cell": 1, "solution_energy_eV": {"r²SCAN": 0.62, "PBEsol": 0.61, "RPBE": 0.87}, "barrier_eV": {"r²SCAN": 0.46, "PBEsol": 0.54, "RPBE": 0.47}, "top_over_the_element_eV": {"r²SCAN": 1.08, "PBEsol": 1.15, "RPBE": 1.35}, "end_over_start_eV": {"r²SCAN": 0.11, "PBEsol": 0.11, "RPBE": 0.18}, "log10_of_the_hop's_rate_per_s": {"100 °C": {"r²SCAN": 6.7, "PBEsol": 5.6, "RPBE": 6.5, "spread": 1.1}, "400 °C": {"r²SCAN": 9.7, "PBEsol": 9.1, "RPBE": 9.6, "spread": 0.6}}, "in_r²SCAN": {"start's_distance_from_the_void_Å": 3.4, "at_the_start": {"neighbours": {"Cu": {"count": 1, "shortest_Å": 2.73, "mean_Å": 2.73}, "Pd": {"count": 9, "shortest_Å": 2.65, "mean_Å": 2.78}}, "charge_e": 0.11, "volume_Å³": 17.3, "moment_μB": 0.0, "atoms_near": "Pd -1.89 -1.65 -0.84; Pd 2.31 1.31 -0.11; Pd -1.45 2.07 -0.85; Pd 1.75 -0.94 -1.81; Cu 0.31 2.44 1.18; Pd -1.76 0.66 1.98; Pd 1.39 0.31 2.40; Pd 1.39 -2.41 0.70; Pd -1.00 -1.83 2.04; Si 0.22 -2.71 -1.41; Pd 0.57 1.62 -2.57; Pd -1.81 0.04 -2.81; Si -3.16 -1.05 1.02"}, "host_atoms_displaced_over_1_Å_at_the_start": {"Pd": 2, "Si": 1}, "rise_in_the_cell's_pressure_on_insertion_GPa": 2.88, "estimated_change_at_a_relaxed_volume_eV": {"solution_energy": -0.22, "barrier": -0.05}, "at_the_top": {"neighbours": {"Cu": {"count": 1, "shortest_Å": 3.06, "mean_Å": 3.06}, "Pd": {"count": 8, "shortest_Å": 2.58, "mean_Å": 2.71}}, "charge_e": 0.11, "volume_Å³": 17.7, "moment_μB": 0.0, "atoms_near": "Pd -1.56 2.05 -0.19; Pd 2.25 0.95 0.89; Pd -1.55 -2.10 -0.12; Pd 1.96 -1.55 -0.89; Pd 0.52 1.73 -2.07; Pd 1.17 -1.86 1.76; Pd -2.00 -0.12 -1.98; Pd -1.44 0.46 2.40; Cu 0.27 2.43 1.83; Si 0.57 -3.33 0.06; Pd 0.32 -0.94 -3.27; Si -2.99 -1.18 1.57"}, "moving_most_across_the_top": "the guest", "at_the_end": {"neighbours": {"Pd": {"count": 9, "shortest_Å": 2.63, "mean_Å": 2.83}}, "charge_e": 0.15, "volume_Å³": 18.4, "moment_μB": 0.0}, "jump_Å": 2.44, "neighbours_left_behind": 5, "other_atoms_that_moved_over_1_Å": ["Si 1.8", "Pd 1.5", "Pd 1.4", "Pd 1.3", "Pd 1.3", "Pd 1.3", "Pd 1.1", "Pd 1.1", "Si 1.0"], "band": [[0.0, 0.0], [0.1, 0.16], [0.4, 0.32], [0.8, 0.41], [1.3, 0.34], [1.4, 0.23], [1.7, 0.26], [1.9, 0.29], [2.1, 0.1], [2.3, -0.07], [2.4, -0.16]], "other_bands'_tops_eV": ["0.42", "0.52", "0.59", "0.80", "0.75 (unfinished)", "0.86 (unfinished)"], "moved_with_spin": false, "rise_in_the_cell's_pressure_from_start_to_top_GPa": 0.28}}, {"cell": 2, "took_the_site_of_a_host_atom": "Pd", "solution_energy_eV": {"r²SCAN": 0.53, "PBEsol": 0.39, "RPBE": 0.89}, "barrier_eV": {"r²SCAN": 0.71, "PBEsol": 0.76, "RPBE": 0.71}, "top_over_the_element_eV": {"r²SCAN": 1.24, "PBEsol": 1.15, "RPBE": 1.61}, "end_over_start_eV": {"r²SCAN": -0.92, "PBEsol": -0.9, "RPBE": -0.85}, "log10_of_the_hop's_rate_per_s": {"100 °C": {"r²SCAN": 3.3, "PBEsol": 2.7, "RPBE": 3.2, "spread": 0.6}, "400 °C": {"r²SCAN": 7.8, "PBEsol": 7.5, "RPBE": 7.8, "spread": 0.3}}, "in_r²SCAN": {"start's_distance_from_the_void_Å": 1.6, "at_the_start": {"neighbours": {"Cu": {"count": 1, "shortest_Å": 2.83, "mean_Å": 2.83}, "Pd": {"count": 9, "shortest_Å": 2.71, "mean_Å": 2.82}}, "charge_e": 0.14, "volume_Å³": 17.8, "moment_μB": 0.0, "atoms_near": "Pd -0.04 0.70 -2.62; Pd -2.38 -1.00 -0.84; Pd -0.09 -1.32 2.38; Pd 1.63 1.08 1.95; Pd 2.05 -0.84 -1.70; Cu -0.35 -2.80 0.23; Pd -1.12 1.70 1.96; Pd -2.10 1.70 -0.93; Si 2.90 -0.07 0.37; Pd 2.12 1.87 -0.79; Pd 2.02 -2.15 0.88; Si -3.00 0.27 1.24; Pd -0.36 -2.18 -2.41"}, "host_atoms_displaced_over_1_Å_at_the_start": {"Pd": 4, "Si": 2}, "rise_in_the_cell's_pressure_on_insertion_GPa": 2.61, "estimated_change_at_a_relaxed_volume_eV": {"solution_energy": -0.19, "barrier": -0.05}, "at_the_top": {"neighbours": {"Cu": {"count": 1, "shortest_Å": 2.83, "mean_Å": 2.83}, "Pd": {"count": 8, "shortest_Å": 2.59, "mean_Å": 2.73}}, "charge_e": 0.1, "volume_Å³": 17.9, "moment_μB": 0.0}, "moving_most_across_the_top": "Pd, 2.6 Å from the guest", "at_the_end": {"neighbours": {"Cu": {"count": 1, "shortest_Å": 2.74, "mean_Å": 2.74}, "Pd": {"count": 9, "shortest_Å": 2.79, "mean_Å": 2.87}}, "charge_e": 0.11, "volume_Å³": 18.9, "moment_μB": 0.0}, "jump_Å": 2.36, "neighbours_left_behind": 5, "other_atoms_that_moved_over_1_Å": ["Pd 3.7", "Pd 3.2", "Pd 2.4", "Si 2.2", "Pd 2.1", "Pd 2.0", "Si 1.7", "Pd 1.5", "Pd 1.5", "Cu 1.3", "Pd 1.3", "Pd 1.2", "Pd 1.2", "Pd 1.1", "Pd 1.0"], "band": [[0.0, 0.0], [0.5, 0.69], [1.1, 0.32], [1.3, 0.24], [2.0, 0.77], [2.4, 0.06], [2.4, -0.74]], "other_bands'_tops_eV": ["1.32", "1.57 (unfinished)", "1.72 (unfinished)", "2.60 (unfinished)", "2.90 (unfinished)"], "moved_with_spin": false, "rise_in_the_cell's_pressure_from_start_to_top_GPa": 0.33}}, {"cell": 2, "took_the_site_of_a_host_atom": "Pd", "solution_energy_eV": {"r²SCAN": 0.45, "PBEsol": 0.4, "RPBE": 0.86}, "barrier_eV": {"r²SCAN": 0.53, "PBEsol": 0.49, "RPBE": 0.49}, "top_over_the_element_eV": {"r²SCAN": 0.98, "PBEsol": 0.88, "RPBE": 1.35}, "end_over_start_eV": {"r²SCAN": 0.35, "PBEsol": 0.42, "RPBE": 0.38}, "log10_of_the_hop's_rate_per_s": {"100 °C": {"r²SCAN": 5.7, "PBEsol": 6.3, "RPBE": 6.3, "spread": 0.6}, "400 °C": {"r²SCAN": 9.2, "PBEsol": 9.5, "RPBE": 9.5, "spread": 0.3}}, "in_r²SCAN": {"start's_distance_from_the_void_Å": 2.3, "at_the_start": {"neighbours": {"Pd": {"count": 10, "shortest_Å": 2.7, "mean_Å": 2.86}}, "charge_e": 0.14, "volume_Å³": 17.9, "moment_μB": 0.0, "atoms_near": "Pd -1.22 0.95 -2.21; Pd -0.12 -2.38 -1.28; Pd 0.79 -1.27 2.26; Pd 1.62 2.11 -0.61; Pd -1.93 -0.61 1.90; Pd -0.36 2.55 1.19; Pd -2.52 -1.12 -0.79; Si 2.92 0.17 0.65; Pd -2.55 1.63 0.17; Pd 2.48 -0.24 -1.78; Pd 1.81 1.45 2.12; Pd 2.43 -2.13 0.19; Pd -1.36 -3.02 1.14"}, "host_atoms_displaced_over_1_Å_at_the_start": {"Cu": 1, "Pd": 6, "Si": 2}, "rise_in_the_cell's_pressure_on_insertion_GPa": 2.64, "estimated_change_at_a_relaxed_volume_eV": {"solution_energy": -0.19, "barrier": -0.02}, "at_the_top": {"neighbours": {"Pd": {"count": 10, "shortest_Å": 2.7, "mean_Å": 2.83}, "Si": {"count": 1, "shortest_Å": 2.87, "mean_Å": 2.87}}, "charge_e": 0.12, "volume_Å³": 17.7, "moment_μB": 0.0, "atoms_near": "Pd -0.77 0.08 -2.59; Pd 2.25 1.35 0.64; Pd -2.13 1.14 1.32; Pd 0.02 2.75 -0.16; Pd 1.07 -1.18 2.26; Pd -2.05 -1.77 0.64; Pd 0.48 -2.75 0.10; Si -1.14 -2.10 -1.58; Pd 0.26 1.50 2.45; Pd 1.62 1.35 -2.10; Pd 2.90 -1.14 -0.44; Cu -2.70 1.70 -1.14; Pd 1.07 -2.03 -2.52"}, "moving_most_across_the_top": "Pd, 5.3 Å from the guest", "at_the_end": {"neighbours": {"Cu": {"count": 1, "shortest_Å": 2.84, "mean_Å": 2.84}, "Pd": {"count": 9, "shortest_Å": 2.7, "mean_Å": 2.83}, "Si": {"count": 1, "shortest_Å": 2.84, "mean_Å": 2.84}}, "charge_e": 0.1, "volume_Å³": 18.1, "moment_μB": 0.0}, "jump_Å": 2.08, "neighbours_left_behind": 3, "other_atoms_that_moved_over_1_Å": ["Pd 2.0", "Pd 1.8", "Pd 1.8", "Pd 1.3", "Pd 1.2", "Pd 1.2", "Pd 1.1", "Pd 1.1", "Pd 1.1", "Si 1.1"], "band": [[0.0, 0.0], [0.3, 0.22], [0.8, 0.53], [1.3, 0.52], [1.6], [1.8, 0.53], [2.1, 0.29]], "other_bands'_tops_eV": ["1.17", "1.25", "1.83", "1.21 (unfinished)", "2.03 (unfinished)"], "moved_with_spin": false, "rise_in_the_cell's_pressure_from_start_to_top_GPa": 0.15}}, {"cell": 3, "solution_energy_eV": {"r²SCAN": 0.17, "PBEsol": -0.05, "RPBE": 0.63}, "barrier_eV": {"r²SCAN": 0.93, "PBEsol": 1.08, "RPBE": 0.78}, "top_over_the_element_eV": {"r²SCAN": 1.1, "PBEsol": 1.04, "RPBE": 1.41}, "end_over_start_eV": {"r²SCAN": 0.2, "PBEsol": 0.3, "RPBE": 0.01}, "log10_of_the_hop's_rate_per_s": {"100 °C": {"r²SCAN": 0.4, "PBEsol": -1.7, "RPBE": 2.4, "spread": 4.1}, "400 °C": {"r²SCAN": 6.2, "PBEsol": 5.0, "RPBE": 7.3, "spread": 2.3}}, "in_r²SCAN": {"start's_distance_from_the_void_Å": 0.3, "at_the_start": {"neighbours": {"Pd": {"count": 9, "shortest_Å": 2.58, "mean_Å": 2.74}}, "charge_e": 0.12, "volume_Å³": 17.1, "moment_μB": 0.0, "atoms_near": "Pd 1.23 1.77 1.41; Pd -2.58 -0.36 0.01; Pd -0.82 2.34 -0.89; Pd 0.83 -2.41 -0.80; Pd -0.17 -1.96 1.84; Pd 1.49 -0.18 -2.24; Pd 2.75 -0.37 0.49; Pd -1.44 0.43 2.45; Pd -1.20 0.18 -2.79; Si -1.66 -2.66 0.01; Pd 2.15 2.30 -1.18; Si 2.03 -2.60 1.29"}, "host_atoms_displaced_over_1_Å_at_the_start": {}, "rise_in_the_cell's_pressure_on_insertion_GPa": 2.22, "estimated_change_at_a_relaxed_volume_eV": {"solution_energy": -0.14, "barrier": -0.08}, "at_the_top": {"neighbours": {"Pd": {"count": 7, "shortest_Å": 2.53, "mean_Å": 2.76}, "Si": {"count": 1, "shortest_Å": 2.66, "mean_Å": 2.66}}, "charge_e": 0.09, "volume_Å³": 18.2, "moment_μB": 0.0}, "moving_most_across_the_top": "the guest", "at_the_end": {"neighbours": {"Pd": {"count": 10, "shortest_Å": 2.6, "mean_Å": 2.78}, "Si": {"count": 1, "shortest_Å": 2.77, "mean_Å": 2.77}}, "charge_e": 0.06, "volume_Å³": 17.3, "moment_μB": 0.0}, "jump_Å": 2.19, "neighbours_left_behind": 4, "other_atoms_that_moved_over_1_Å": ["Pd 1.6", "Cu 1.2", "Pd 1.1", "Pd 1.1", "Si 1.1"], "band": [[0.0, 0.0], [0.1, 0.1], [0.3, 0.35], [0.8, 0.77], [1.3, 0.96], [2.1, 0.69], [2.2, 0.61], [2.3, 0.56], [2.3, 0.51], [2.3, 0.46], [2.2, 0.4]], "other_bands'_tops_eV": ["0.96", "1.65", "1.28 (unfinished)", "1.48 (unfinished)"], "moved_with_spin": false, "rise_in_the_cell's_pressure_from_start_to_top_GPa": 0.58}}, {"cell": 3, "took_the_site_of_a_host_atom": "Pd", "solution_energy_eV": {"r²SCAN": 0.1, "PBEsol": 0.11, "RPBE": 0.47}, "barrier_eV": {"r²SCAN": 1.14, "PBEsol": 1.27, "RPBE": 1.09}, "top_over_the_element_eV": {"r²SCAN": 1.24, "PBEsol": 1.38, "RPBE": 1.56}, "end_over_start_eV": {"r²SCAN": 0.34, "PBEsol": 0.3, "RPBE": 0.3}, "log10_of_the_hop's_rate_per_s": {"100 °C": {"r²SCAN": -2.5, "PBEsol": -4.2, "RPBE": -1.8, "spread": 2.4}, "400 °C": {"r²SCAN": 4.6, "PBEsol": 3.7, "RPBE": 5.0, "spread": 1.3}}, "in_r²SCAN": {"start's_distance_from_the_void_Å": 2.6, "at_the_start": {"neighbours": {"Pd": {"count": 11, "shortest_Å": 2.65, "mean_Å": 2.9}}, "charge_e": 0.14, "volume_Å³": 18.5, "moment_μB": 0.0, "atoms_near": "Pd 1.68 -1.66 -1.20; Pd -1.95 1.24 -1.44; Pd 2.26 -0.85 1.32; Pd 0.54 1.20 2.44; Pd -0.52 2.81 0.29; Pd -2.49 -0.05 1.45; Pd -0.32 -0.49 -2.86; Pd -2.36 -1.34 -1.20; Pd 1.09 1.93 -2.13; Pd 0.06 -3.02 0.81; Pd 2.28 2.09 0.55; Cu 3.03 0.46 -1.47; Si -2.27 -2.51 0.78; Pd -0.48 -3.07 -1.72"}, "host_atoms_displaced_over_1_Å_at_the_start": {"Cu": 2, "Pd": 15, "Si": 6}, "rise_in_the_cell's_pressure_on_insertion_GPa": 2.43, "estimated_change_at_a_relaxed_volume_eV": {"solution_energy": -0.17, "barrier": -0.07}, "at_the_top": {"neighbours": {"Pd": {"count": 8, "shortest_Å": 2.55, "mean_Å": 2.78}, "Si": {"count": 1, "shortest_Å": 2.83, "mean_Å": 2.83}}, "charge_e": 0.15, "volume_Å³": 17.7, "moment_μB": 0.0, "atoms_near": "Pd 0.54 0.77 -2.37; Pd 2.46 -0.42 -0.75; Pd -1.32 -1.46 1.77; Pd 0.37 2.26 1.44; Pd -0.43 -2.71 -0.52; Pd -2.75 0.50 0.23; Si -1.39 0.90 2.30; Pd 1.54 -2.26 1.37; Pd 0.96 -0.01 2.92; Pd -2.14 -0.83 -2.30; Si -2.61 -1.95 -0.33; Pd 2.06 2.53 -0.78; Pd 0.38 -1.85 -2.88; Pd -0.69 3.20 -1.07"}, "moving_most_across_the_top": "Pd, 2.6 Å from the guest", "at_the_end": {"neighbours": {"Cu": {"count": 1, "shortest_Å": 2.8, "mean_Å": 2.8}, "Pd": {"count": 8, "shortest_Å": 2.62, "mean_Å": 2.81}}, "charge_e": 0.1, "volume_Å³": 18.4, "moment_μB": 0.0}, "jump_Å": 2.61, "neighbours_left_behind": 7, "other_atoms_that_moved_over_1_Å": ["Pd 2.9", "Pd 2.6"], "band": [[0.0, 0.0], [0.3, 0.13], [0.8, 0.46], [1.3, 0.95], [1.4], [1.6, 0.92], [2.1, 0.82], [2.4, 0.91], [2.5, 0.68], [2.6, 0.48], [2.6, 0.32]], "other_bands'_tops_eV": ["1.40 (unfinished)", "1.45 (unfinished)", "2.21 (unfinished)"], "moved_with_spin": false, "rise_in_the_cell's_pressure_from_start_to_top_GPa": 0.46}}], "run_times": ["a search for paths on the learned potential PET-MAD-S 1.6 (101 atoms): 4,222 s on 16 vCPUs (Intel Xeon).", "r²SCAN relaxations and elastic bands in our DFT code, for a guest in a void, 13 runs (101 atoms): 33 to 161 s each on one H200.", "searches for saddles and their ends with the learned potential PET-MAD, and not DFT, 6 runs (101 atoms): 1,575 to 3,180 s each on 16 vCPUs (AMD EPYC, Intel Xeon).", "searches for lower electronic states, and single points in r²SCAN, PBEsol and RPBE, in our DFT code, 6 runs (101 atoms): 79 to 95 s each on one H200.", "a search for paths on the learned potential PET-MAD-S 1.6 (101 atoms): 1,326 s on 4 vCPUs (Intel Xeon).", "r²SCAN relaxation of an element's crystal in our DFT code (1 atoms): 43 s on 8 vCPUs (AMD EPYC).", "PBEsol relaxation of an element's crystal in our DFT code (1 atoms): 17 s on 8 vCPUs (AMD EPYC).", "RPBE relaxation of an element's crystal in our DFT code (1 atoms): 129 s on 8 vCPUs (AMD EPYC).", "searches for lower electronic states, and single points in r²SCAN, PBEsol and RPBE, in our DFT code, 3 runs (100 atoms): 29 to 38 s each on one H100."]}